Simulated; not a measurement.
{"formula": "Y4TiSi2O9F6", "space_group": "Cmcm", "property": "orbital make-up of the electronic states", "method": {"name": "r²SCAN, with Löwdin's projections of the states", "program": "our DFT code", "known_error": "In our tests on 61 crystals, our DFT code and VASP agreed within 0.05 eV on a centre and 1 point on a share nine times in ten, but another choice of orbitals often changes a share by 10 to 60% of itself, and typically moves a centre by 0.1 eV, or by 0.3 for an early metal's d and 0.7 for a metal's p."}, "notes": ["Our DFT code projects the states on free atoms' orbitals, made orthogonal by Löwdin's method, and our own script averages over energy, so counts and shares are approximate.", "A shell's centre is the mean energy of the middle 80% of its filled states, over all its element's atoms, and its marks are the means around their 10% and 90% points. Its count includes its share of the bonds, so a formally empty shell has one too.", "What a shell has below the lowest energy that is counted, as in the 2s bands of N, O and F, is left out, so its count can be short.", "Energies are from the valence-band top, and states are counted down to −12 eV. A shell may have gaps between its marks, so its centre is a mean and needn't be a level. Weight in a distant band can pull a mark far out, and the centre too.", "The shares of the highest filled and the lowest empty state are means over any states that are degenerate with them. Those within 0.3 eV can differ, since a flatter band nearby can outweigh that state.", "The rest of the states lies in shells that aren't named, such as most elements' outer s, or in no orbital, as between the atoms. Most metals' empty p shells aren't projected on, so their neighbours' counts and shares take in part of that weight.", "The d shell of Y is wide enough to take in part of the neighbours' states, so its weight in the filled states can be too high.", "The remaining notes are on the crystal's structure and ground state.", "In a wide-gap oxide of Ti, V, Nb, Ta, Mo or W, the gap in r²SCAN is typically 0 to 15% below the measured edge of absorption, by our tests."], "values": {"filled_shells": {"Y 4d": {"electrons_per_atom": 1.0, "centre_eV": -3.5, "lower_mark_eV": -5.0, "upper_mark_eV": -1.3}, "Ti 3d": {"electrons_per_atom": 1.9, "centre_eV": -3.39, "lower_mark_eV": -5.2, "upper_mark_eV": -1.3}, "Si 3p": {"electrons_per_atom": 0.9, "centre_eV": -3.83, "lower_mark_eV": -4.7, "upper_mark_eV": -2.0}, "O 2p": {"electrons_per_atom": 5.0, "centre_eV": -2.28, "lower_mark_eV": -4.8, "upper_mark_eV": -0.6}, "F 2p": {"electrons_per_atom": 5.6, "centre_eV": -3.47, "lower_mark_eV": -4.7, "upper_mark_eV": -2.1}}, "shares_within_0.3_eV_of_the_valence_band_top_percent": {"O 2p": 96, "Y 4d": 2, "F 2p": 1, "the rest": 1}, "shares_within_0.3_eV_of_the_conduction_band_bottom_percent": {"Ti 3d": 89, "O 2p": 9, "the rest": 2}, "shares_of_the_highest_filled_state_percent": {"O 2p": 96, "F 2p": 2, "Y 4d": 1, "the rest": 1}, "shares_of_the_lowest_empty_state_percent": {"Ti 3d": 89, "O 2p": 10, "the rest": 1}}, "structure": {"cell": {"a": 14.89, "b": 10.583, "c": 7.05}, "sites": [["Y", "8g", 0.1301, 0.2071, 0.25], ["Y", "8g", 0.1462, 0.5645, 0.25], ["Ti", "4a", 0, 0, 0], ["Si", "8g", 0.157, 0.8797, 0.25], ["O", "4c", 0, 0.0631, 0.25], ["O", "8g", 0.2086, 0.0147, 0.25], ["O", "8g", 0.2189, 0.7533, 0.25], ["O", "16h", 0.0942, 0.1268, 0.5573], ["F", "4c", 0, 0.3042, 0.25], ["F", "4c", 0, 0.5898, 0.25], ["F", "16h", 0.1417, 0.3873, 0.0618]], "relaxed_in": "r²SCAN", "starting_structure": "a calculated one from the Materials Project"}, "ground_state": {"method": "r²SCAN", "program": "our DFT code", "energy_above_hull_meV_per_atom": 0, "magnetic_order": "none"}, "run_times": {"this_property": ["Our DFT code, r²SCAN single point with density of states (44 atoms, 36 k-points, 392-point k-mesh for the density of states): 74 s on 16 vCPUs (AMD EPYC)."]}}